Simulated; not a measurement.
{"material": "amorphous Si₉₁B₉ oxynitride with 71% N", "nominal_atomic_percent": {"B": 3.68, "N": 41.94, "O": 17.13, "Si": 37.25}, "how_its_cells_were_made": "The learned potential PET-MAD-S 1.6 cooled 6 melts of about 99 atoms (starting temperature 3700 to 4400 K) at 100 to 120 K/ps, with its pressure corrected to DFT's, to 45% of their starting temperature, and then to 300 K in a few ps. VASP, in r²SCAN+rVV10 without spin, then relaxed each glass's atoms and volume at 0 K. Springs kept the hot anions from pairing. So fast a quench leaves more disorder than a real glass has, and the composition may really crystallise or unmix.", "cell": "Number 3 of 6. One cell's values scatter about the glass's.", "atoms_in_the_cell": {"B": 4, "N": 42, "O": 17, "Si": 37}, "structure": {"method": "A learned potential's quench, last relaxed in r²SCAN+rVV10 by our DFT code.", "cubic_cell_side_angstrom": 10.177, "positions_angstrom": {"B": [[1.21, 0.31, 0.57], [8.64, 5.93, 3.67], [8.19, 2.98, 7.48], [4.05, 5.39, 8.25]], "N": [[7.57, 6.71, 4.36], [4.26, 7.37, 4.72], [5.75, 9.18, 6.81], [5.83, 7.93, 2.19], [0.9, 8.36, 8.23], [5.23, 0.27, 0.69], [1.26, 6.4, 0.07], [8.35, 6.13, 2.22], [9.54, 5.21, 4.54], [3.0, 8.65, 10.16], [3.26, 6.71, 2.09], [9.02, 7.19, 9.71], [9.02, 9.81, 8.91], [1.63, 6.42, 4.88], [9.23, 4.51, 0.33], [6.46, 3.12, 0.44], [3.79, 9.39, 2.69], [9.71, 8.04, 3.49], [1.36, 4.67, 2.37], [0.31, 5.45, 7.66], [4.03, 4.29, 1.2], [5.85, 8.5, 9.39], [5.91, 5.26, 2.68], [1.8, 4.0, 9.67], [8.56, 2.45, 8.73], [0.31, 9.45, 1.09], [6.6, 5.83, 0.13], [8.88, 1.75, 0.88], [1.41, 3.41, 5.1], [9.24, 3.28, 6.5], [3.55, 4.44, 3.99], [0.98, 1.07, 9.54], [9.67, 8.25, 5.98], [6.79, 3.47, 7.27], [3.02, 5.32, 7.16], [3.26, 7.94, 6.95], [5.72, 1.28, 8.33], [6.41, 1.4, 5.54], [3.97, 6.37, 9.4], [0.71, 0.76, 6.85], [1.53, 9.34, 4.04], [3.29, 0.08, 8.16]], "O": [[5.57, 6.01, 7.73], [8.41, 0.19, 6.68], [1.73, 2.8, 7.51], [3.86, 2.08, 10.03], [2.92, 1.67, 3.86], [8.01, 5.74, 6.83], [4.31, 4.06, 8.69], [9.69, 0.64, 3.24], [5.51, 2.88, 3.63], [8.16, 2.71, 3.52], [7.84, 9.09, 1.04], [3.87, 10.04, 5.26], [7.01, 0.79, 2.81], [5.77, 4.97, 5.39], [7.32, 9.23, 4.68], [2.29, 0.7, 1.33], [4.15, 2.71, 6.11]], "Si": [[5.62, 6.81, 9.26], [9.42, 1.17, 9.47], [3.08, 5.03, 2.42], [1.72, 4.48, 7.96], [0.99, 4.88, 4.13], [5.62, 2.25, 6.84], [3.02, 6.56, 5.91], [6.74, 1.92, 3.97], [5.27, 4.44, 3.98], [9.77, 9.51, 7.25], [8.52, 1.44, 2.5], [8.47, 8.11, 4.7], [0.26, 9.42, 2.84], [7.0, 10.07, 6.02], [1.9, 1.11, 8.11], [9.15, 8.82, 0.09], [2.86, 7.0, 0.41], [4.26, 7.79, 3.0], [2.98, 0.04, 3.94], [5.15, 9.82, 8.31], [3.09, 2.97, 4.83], [5.47, 1.76, 10.0], [0.75, 7.95, 4.76], [3.41, 3.61, 9.98], [0.33, 6.86, 8.83], [0.77, 4.82, 0.68], [2.57, 8.68, 8.38], [8.2, 3.11, 0.1], [6.56, 5.06, 6.78], [8.33, 5.97, 0.54], [0.52, 2.41, 6.26], [6.23, 9.02, 0.88], [5.74, 4.59, 1.09], [4.41, 8.66, 5.89], [6.83, 6.7, 2.81], [9.39, 5.03, 6.33], [3.58, 9.9, 1.08]]}}, "density": {"method": "The volume that VASP's r²SCAN+rVV10 gave after the learned potential's quench.", "known_error": "It was 4% from the measured density (root mean square) in 45 oxide glasses and dense films.", "g_per_cm3": 3.06}, "thermal_conductivity": {"method": "Calculated by the harmonic theory of Allen and Feldman, in r²SCAN+rVV10 without spin, by our plane-wave PAW DFT code. That relaxed the cell's atoms again at its volume, to 0.003 eV/Å, and found its force constants by perturbation theory, at 500 eV and Γ. They were interpolated to 4×4×4 wavevectors, with the long-ranged forces of the Born charges. A mode's diffusivity sums its couplings to the others by the heat flux, and we gave that sum's delta function a Gaussian's standard deviation of 1.9 meV, which is four spacings of the lower half of the modes. The modes have Bose–Einstein statistics, and the structure is frozen at every temperature. Anharmonicity, the long free paths of sound waves, any electrons' heat and a film's interfaces are left out.", "known_error": "It usually reads low, and it failed its check on films. For about 55 bulk oxide glasses at room temperature, it gave a median 0.8 of the measured value, and 0.65 to 1.1 for eight in ten. About a quarter of those were measured as diffusivities, which we multiplied by our own heat capacities. For 19 oxide and nitride films the median was 0.8 too, but that range was 0.5 to 1.6, and it predicted the changes between one laboratory's films no better than assuming none. In–Zn and In–Ga–Zn oxides read 0.45 to 0.75, and no oxide of Hf or Zr could be checked. Other temperatures are nearly unchecked, and the cold values can be much lower still, as Si₃N₄'s was at 100 K.", "cautions": ["Some of these results are doubtful; see the notes after them."], "at_300_k_w_per_m_k": 1.37, "along_x_y_and_z_at_300_k_w_per_m_k": [1.45, 1.25, 1.39], "by_temperature_w_per_m_k": {"100 K": 0.483, "150 K": 0.795, "200 K": 1.04, "250 K": 1.23, "300 K": 1.37, "400 K": 1.56, "500 K": 1.68, "600 K": 1.75}, "notes_on_the_results": {"cautions": ["In this cell, halving or doubling the Gaussian changes the value at 100 K by 19%."]}}, "dielectric_response": {"method": "Perturbation theory in r²SCAN+rVV10 by our DFT code, on a shifted 2×2×2 mesh, with the ions' part from the harmonic modes at Γ. One soft mode can dominate that part in a cell.", "known_error": "These weren't themselves checked against measurements. In 356 oxide cells both constants were a median 2% above those of a method in VASP, whose static constant erred by about 25% against measured oxides. That one was 1.6 to 1.8 times too high for five of nine films with much La or Zr, and only 0.4 to 0.6 of the four highest measured constants, those of Nb₂O₅, SrTa₂O₆, LaLuO₃ and a bismuth borate.", "electronic_dielectric_constant": 3.79, "static_dielectric_constant": 7.64, "mean_born_charges_e": {"B": 2.24, "N": -2.36, "O": -1.94, "Si": 3.33}}, "run_times": ["r²SCAN+rVV10 relaxation, perturbation theory with a field and Allen–Feldman sums in our DFT code (100 atoms): 379 s on 16 vCPUs (AMD EPYC)."]}